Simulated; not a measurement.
{"formula": "TaNbPd2", "space_group": "Pmmm", "property": "electric field gradients and quadrupole couplings", "method": {"name": "r²SCAN", "program": "our DFT code", "known_error": "In our tests on 74 crystals, 83 quadrupole couplings of various elements lay typically 10% from the measured ones, and within 25% four times in five, though small ones can be far off."}, "notes": ["The gradients are for atoms at rest. Vzz is the tensor's principal value of largest size. A coupling is the size of eQVzz/h, for the isotope's tabulated quadrupole moment Q (Stone, IAEA, INDC(NDS)-0833, 2021).", "Spin–orbit coupling is left out, which can move the gradients at and beside Ta. In our tests it moved some heavy elements' by next to nothing, and Bi's in Bi₂Se₃ by over half.", "The gradient at Pd is what is left of large parts that cancel. In our repeats of gradients over 0.3 × 10²¹ V/m² that passed our other checks, our DFT code's and VASP's sizes differed by over a quarter at 3 of 36 sites of Pd and 12 of 55 of Pt."], "caution": "Some of these results are doubtful; see the notes after them.", "values": {"sites": {"Ta": {"Vzz_1e21_V_per_m2": -1.19, "asymmetry": 0.21, "isotope": "181Ta", "quadrupole_coupling_size_MHz": 91.5, "highest_NQR_line_MHz": 19.5}, "Nb": {"Vzz_1e21_V_per_m2": 0.79, "asymmetry": 0.7, "Vzz_axis": "along a (towards a neighbouring Nb)", "isotope": "93Nb", "quadrupole_coupling_size_MHz": 6.11, "highest_NQR_line_MHz": 0.977}, "Pd": {"Vzz_1e21_V_per_m2": -3.07, "asymmetry": 0.02, "isotope": "105Pd", "quadrupole_coupling_size_MHz": 48.9, "highest_NQR_line_MHz": 14.7}}}, "structure": {"cell": {"a": 2.798, "b": 4.105, "c": 5.597}, "sites": [["Ta", "1a", 0, 0, 0], ["Nb", "1c", 0, 0, 0.5], ["Pd", "2t", 0.5, 0.5, 0.2488]], "relaxed_in": "r²SCAN", "starting_structure": "a calculated one from the Alexandria database"}, "ground_state": {"method": "r²SCAN", "program": "our DFT code", "energy_above_hull_meV_per_atom": 65, "magnetic_order": "none"}, "notes_on_the_results": {"notes": ["At Nb, a coarser mesh of k-points changes the gradient by 5%.", "By Löwdin's projections, Nb's d orbitals hold 4.33 electrons, and dxy + dx²−y² − (dxz + dyz)/2 − dz² is −0.11, with z along the axis of Vzz. These counts move charge from anions to cations, so they compare only between sites with like neighbours, and to about 0.03 electron. A positive imbalance makes Vzz more positive, but uneven p orbitals, which aren't counted, often outweigh it.", "At Ta and Pd, a coarser mesh of k-points may change the gradient by up to a quarter, or by 0.04 × 10²¹ V/m² where it is small."]}, "run_times": {"this_property": ["Our DFT code, r²SCAN single point with electric field gradients, 2 runs (4 atoms): 15 s (5,880 k-points) and 27 s (14,896 k-points) on 16 vCPUs (AMD EPYC).", "Our DFT code, r²SCAN single point (4 atoms, 3,240 k-points): 34 s on 4 vCPUs (AMD EPYC).", "Together these used 13 vCPU-minutes."]}}